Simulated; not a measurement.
{"formula": "CoIrAl2", "space_group": "P4/mmm", "property": "orbital make-up of the electronic states", "method": {"name": "r²SCAN, with Löwdin's projections of the states", "program": "our DFT code", "known_error": "In our tests on 61 crystals, our DFT code and VASP agreed within 0.05 eV on a centre and 1 point on a share nine times in ten, but another choice of orbitals often changes a share by 10 to 60% of itself, and typically moves a centre by 0.1 eV, or by 0.3 for an early metal's d and 0.7 for a metal's p."}, "notes": ["Our DFT code projects the states on free atoms' orbitals, made orthogonal by Löwdin's method, and our own script averages over energy, so counts and shares are approximate.", "A shell's centre is the mean energy of the middle 80% of its filled states, over all its element's atoms, and its marks are the means around their 10% and 90% points. Its count includes its share of the bonds, so a formally empty shell has one too.", "Energies are from the Fermi level, and states are counted down to −12 eV, or −17 for Al 3p. A shell may have gaps between its marks, so its centre is a mean and needn't be a level. Weight in a distant band can pull a mark far out, and the centre too.", "Densities of states are of both spins, and are converged to about 5%, except beside narrow peaks and in dips. Those at the Fermi level are averaged over about 0.1 eV, so beside a steep edge they take in its tail.", "The rest of the states lies in shells that aren't named, such as most elements' outer s, or in no orbital, as between the atoms. Most metals' empty p shells aren't projected on, so their neighbours' counts and shares take in part of that weight.", "These states are calculated without spin–orbit coupling, which would split Ir 5d.", "The remaining notes are on the crystal's structure and ground state.", "r²SCAN puts the magnetic metals Cr, Fe and Co too low in energy beside many of their compounds, so one that has been made can seem unstable, most of all where that element is among its competing phases.", "r²SCAN can give a metal moments that are too large, or that the real one lacks, and can choose the wrong order."], "caution": "The crystal's structure or ground state is in some doubt; see the notes after the results.", "values": {"filled_shells": {"Co 3d": {"electrons_per_atom": 8.1, "centre_eV": -1.96, "lower_mark_eV": -4.0, "upper_mark_eV": -1.0}, "Ir 5d": {"electrons_per_atom": 8.2, "centre_eV": -3.67, "lower_mark_eV": -6.4, "upper_mark_eV": -1.6}, "Al 3p": {"electrons_per_atom": 2.2, "centre_eV": -4.77, "lower_mark_eV": -8.7, "upper_mark_eV": -1.5}}, "states_at_the_fermi_level_per_eV_per_atom": 0.19, "mean_states_per_eV_per_atom_in_ranges_from_the_fermi_level": {"−1.5 to 0 eV": 0.65, "−0.3 to 0 eV": 0.21, "0 to 0.3 eV": 0.18, "0 to 1.5 eV": 0.35}, "shares_at_the_fermi_level_percent": {"Co 3d": 42, "Al 3p": 25, "Ir 5d": 18, "the rest": 14}, "states_at_the_fermi_level_per_eV_per_atom_of_its_element": {"Co 3d": 0.32, "Ir 5d": 0.14, "Al 3p": 0.096}}, "structure": {"cell": {"a": 2.932, "c": 5.785}, "sites": [["Co", "1a", 0, 0, 0], ["Ir", "1b", 0, 0, 0.5], ["Al", "2h", 0.5, 0.5, 0.2345]], "relaxed_in": "r²SCAN", "starting_structure": "a calculated one from the Open Quantum Materials Database"}, "ground_state": {"method": "r²SCAN", "program": "our DFT code", "energy_above_hull_meV_per_atom": 20, "magnetic_order": "antiferromagnetic", "kind_of_order_is_decided_in_this_method": false}, "notes_on_the_results": {"notes": ["Within 1.5 eV of the Fermi level the density of states, per eV and atom and averaged over about 0.1 eV, is highest (1.75) at the lower end of that range. Within 1.5 eV of the Fermi level it is lowest (0.18) at +0.15 eV.", "The remaining notes are on the crystal's structure and ground state.", "The crystal lies 20 meV per atom above another structure of this formula, one from the Materials Project in space group Fm-3m.", "The magnetic order is undecided, since the lowest states are too close to rank with confidence."]}, "run_times": {"this_property": ["Our DFT code, r²SCAN single point with density of states (8 atoms, 432 k-points, 2,904-point k-mesh for the density of states, spin-polarised): 20 s on 16 vCPUs (AMD EPYC)."]}}